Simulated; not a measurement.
{"formula": "InGaN2", "space_group": "Pmc2_1", "property": "Seebeck coefficient against doping and temperature", "of": {"carriers": "electrons"}, "method": {"name": "Boltzmann equation at a constant relaxation time, on HSE06's bands with spin–orbit coupling, as our own script fitted them to its levels and r²SCAN's", "program": "The DFT code and BoltzTraP2 26.3.1", "known_error": "In our tests on 16 doped crystals with gaps under 1 eV in r²SCAN, it missed 66 measured coefficients by 20 μV/K in the median, and nine in ten by under 70."}, "notes": ["BoltzTraP2 interpolated the bands from 186 k-points that symmetry leaves distinct, and misses further points near the edges by about 1 meV.", "Each mass is that of one parabolic band with as many electrons and the same conductivity or Seebeck coefficient.", "The values without an axis are for grains of all orientations side by side.", "While one sign of carrier conducts, the coefficient depends on how the relaxation time changes with energy, and not on its length. The second set of values has scattering in proportion to the density of states, which in doped crystals missed measurements by more, nearly always falling short, and sometimes had the wrong sign.", "The highest power factor is sought among the dopings of 10¹⁷ to 10²¹ per cm³ that give the coefficient the carriers' own sign, and leave the Fermi level within 0.5 eV of the gap.", "Doping only moves the Fermi level in the static crystal's bands, which is crude at 10²¹ per cm³. Phonon drag and polarons are left out, and whether the crystal can be so doped or so heated isn't calculated."], "caution": "Some of these results are doubtful; see the notes after them.", "structure": {"cell": {"a": 3.344, "b": 5.855, "c": 5.452}, "sites": [["In", "2a", 0, 0.1736, 0], ["Ga", "2b", 0.5, 0.3394, 0.499], ["N", "2a", 0, 0.1838, 0.6014], ["N", "2b", 0.5, 0.3573, 0.1423]], "relaxed_in": "r²SCAN", "starting_structure": "an ordered model of a disordered alloy, made by putting other elements into a structure from the Materials Project or the Crystallography Open Database and relaxing it with the learned potential PET-OMat"}, "values": {"net_doping_per_cm3": [1e+18, 1e+19, 1e+20, 1e+21], "seebeck_coefficient_microvolt_per_K": {"300 K": [-242, -87, -23, null], "600 K": [-332, -153, -47, null], "900 K": [-388, -201, -70, null]}, "seebeck_coefficient_with_scattering_by_density_of_states_microvolt_per_K": {"300 K": [-194, -53, -7, null], "600 K": [-278, -104, -16, null], "900 K": [-329, -145, -27, null]}, "seebeck_coefficient_by_axis_microvolt_per_K": {"a": {"300 K": [-242, -87, -23, null], "600 K": [-332, -152, -47, null], "900 K": [-388, -200, -69, null]}, "b": {"300 K": [-243, -87, -24, null], "600 K": [-333, -153, -47, null], "900 K": [-389, -202, -70, null]}, "c": {"300 K": [-243, -87, -23, null], "600 K": [-332, -153, -47, null], "900 K": [-388, -201, -69, null]}}, "conductivity_over_relaxation_time_1e18_per_ohm_m_s": {"300 K": [0.19, 1.8, 13, null], "600 K": [0.18, 1.7, 13, null], "900 K": [0.17, 1.6, 13, null]}, "conductivity_over_relaxation_time_by_axis_1e18_per_ohm_m_s": {"a": {"300 K": [0.19, 1.8, 13, null], "600 K": [0.18, 1.7, 13, null], "900 K": [0.17, 1.6, 13, null]}, "b": {"300 K": [0.19, 1.8, 13, null], "600 K": [0.18, 1.7, 13, null], "900 K": [0.17, 1.6, 13, null]}, "c": {"300 K": [0.2, 1.9, 14, null], "600 K": [0.19, 1.8, 13, null], "900 K": [0.17, 1.7, 13, null]}}, "undoped_seebeck_coefficient_microvolt_per_K": {"900 K": -706}, "undoped_seebeck_coefficient_with_scattering_by_density_of_states_microvolt_per_K": {"900 K": -878}, "undoped_seebeck_coefficient_by_axis_microvolt_per_K": {"a": {"900 K": -620}, "b": {"900 K": -741}, "c": {"900 K": -762}}, "undoped_conductivity_over_relaxation_time_1e18_per_ohm_m_s": {"900 K": 0.0003}, "undoped_conductivity_over_relaxation_time_by_axis_1e18_per_ohm_m_s": {"a": {"900 K": 0.00031}, "b": {"900 K": 0.00028}, "c": {"900 K": 0.0003}}, "undoped_carriers_of_each_sign_per_cm3": {"900 K": 1600000000000000.0}, "fermi_level_above_the_conduction_band_bottom_eV": {"300 K": [0.0, 0.11, 0.45, null], "600 K": [-0.07, 0.09, 0.44, null], "900 K": [-0.15, 0.05, 0.43, null]}, "conductivity_mass_in_electron_masses": {"300 K": [0.15, 0.16, 0.21, null], "600 K": [0.16, 0.16, 0.22, null], "900 K": [0.17, 0.17, 0.22, null]}, "seebeck_mass_in_electron_masses": {"300 K": [0.14, 0.14, 0.17, null], "600 K": [0.14, 0.15, 0.17, null], "900 K": [0.15, 0.15, 0.17, null]}, "highest_power_factor_over_relaxation_time_1e10_W_per_m_K2_s": {"300 K": 1.5, "600 K": 4.1, "900 K": 7.3}, "doping_at_that_power_factor_per_cm3": {"300 K": 4e+18, "600 K": 1e+19, "900 K": 3e+19}, "seebeck_coefficient_at_that_power_factor_microvolt_per_K": {"300 K": -135, "600 K": -133, "900 K": -135}, "gap_of_these_bands_eV": 1.6}, "ground_state": {"method": "r²SCAN", "program": "dft", "energy_above_hull_meV_per_atom": 33, "magnetic_order": "none"}, "notes_on_the_results": {"notes": ["The bands are r²SCAN's, corrected by a fit to HSE06's own levels at 57 k-points. Near the edges the fit misses a point that is left out of it by about 3 meV, on average.", "The bands have a gap of 1.60 eV, against a gap of 0.85 eV in r²SCAN with spin–orbit coupling.", "Within 0.3 eV of their bottom, the conduction bands have minima at Γ (one valley).", "The undoped values hang on the gap, and the coefficient above all on the assumption that electrons and holes have the same relaxation time. At 900 K they hold only for a perfect crystal, since a real one's defects can outnumber so few carriers. At 900 K the coefficient can be tens of μV/K off, since the sums count no state over 18 kT from the Fermi level. At 300 and 600 K the gap is too wide for the sums to give them.", "A null Seebeck coefficient at one doping is where the Fermi level would lie over 0.5 eV beyond the gap, which wasn't calculated.", "The remaining notes are on the crystal's structure and ground state.", "At its size, the gap in r²SCAN is typically 20 to 40% too narrow, by our tests, and can be under half the real one."]}, "run_times": {"this_property": ["r²SCAN+SOC single point with band energies, 5 runs (8 atoms, 168 k-points): from 8 s (bands at 25 k-points) to 14 s (bands at 69 k-points) on 16 vCPUs (AMD EPYC), summing to 49 s.", "Gaussian-process model of a hybrid's correction to the bands, 3 runs: 2 s each on 4 vCPUs, summing to 6 s.", "HSE06+SOC single point with band energies, 2 runs (8 atoms, 54 k-points, light settings): 83 s (bands at 23 k-points) and 96 s (bands at 18 k-points) on 16 vCPUs (AMD EPYC).", "BoltzTraP2, band interpolation and Boltzmann transport (8 atoms, 12 bands, 186 irreducible k-points): 17 s on 4 vCPUs (Intel Xeon).", "BoltzTraP2, band interpolation and search for valleys (8 atoms, 12 bands, 186 irreducible k-points): 16 s on 4 vCPUs (Intel Xeon).", "Together these used 63 vCPU-minutes."]}}